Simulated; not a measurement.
{"series": "Wet etching by H₃PO₄, with 1 further water molecule: SiF₃ bound to another Si through O", "what_changes": "the group that leaves", "about": "These values are gathered from the members' own records, and the series may have further members that aren't given here. A pair of members is compared in the methods that have both. The methods disagree on it if two put it in opposite orders, each by more than any stated margin, and it's otherwise too close to tell if one is within that margin. Signs are counted likewise. A percentage is null where the mean size is within the margin. Agreement between methods doesn't show that they're right.", "quantities": [{"quantity": "the free-energy barrier at 25 °C, in kJ/mol, as the largest rise from the separate reactants, their complex or an intermediate", "methods_and_checks": ["Each cluster is a free molecule, whose name gives the bond that breaks after a dash, or as atoms 1 and 2 of its SMILES, and one step's rate isn't a film's etch rate. The functionals' values are def2-TZVPD single points by PySCF 2.15.1, in SMD water unless another continuum is named, on B3LYP-D4's structures, which a learned potential proposed, and with B3LYP-D4's vibrations. Any CCSD(T) is Psi4 1.11's DLPNO, with MP2's correction to the basis limit and ωB97M-V's solvation. The separate reactants are the cluster alone, and the etchant with its waters, each at 1 mol/L but for water, which is pure. Every method's barrier is along the path whose top is the lowest found by ωB97M-V, though it may start from a minimum beside that path, and every method's highest free energy is on that same path, which needn't be the lowest by the other methods. These calculations missed their check against measurements. ωB97M-V's barriers are 13 kJ/mol (17%) off on average for molecules in water, and order 49 of 53 clearly different pairs rightly, but its differences are about as far off as the measured ones are large. Against films' etch rates it's 27 kJ/mol (30%) off for Si, Ge and their compounds, and 44 (54%) too low for metals' oxides. It orders only 24 of 35 clear pairs of films rightly, and wrongly makes nitride faster than silica in dilute HF, and Ge slower than Si in H₂O₂."], "members": [{"member": "SiF₃–OSiH₃", "note": "Associative.", "ωB97M-V": 54.4, "PBE0-D3(BJ)": 62.7, "r²SCAN-D4": 55.6, "LC-ωPBE-D3(BJ)": 55.3, "CCSD(T)": 70.7, "ωB97M-V in C-PCM": 54.9}, {"member": "SiF₃–OSi(OH)₃", "note": "Associative.", "ωB97M-V": 45.9, "PBE0-D3(BJ)": 45.8, "r²SCAN-D4": 43.5, "LC-ωPBE-D3(BJ)": 44.7, "ωB97M-V in C-PCM": 47.3}], "agreement": {"margin": 4.0, "all methods": {"on_each_member's_sign": {"agree": 2, "disagree": 0}, "on_each_pair's_order": {"agree": 1, "disagree": 0}}, "PBE0-D3(BJ) against ωB97M-V": {"on_each_member's_sign": {"agree": 2, "disagree": 0}, "on_each_pair's_order": {"agree": 1, "disagree": 0}, "mean_difference": 4.1, "mean_absolute_difference_as_percent_of_the_mean_size": 8.4, "mean_absolute_difference_in_changes_between_members_as_percent_of_their_mean_size": 98.8}, "r²SCAN-D4 against ωB97M-V": {"on_each_member's_sign": {"agree": 2, "disagree": 0}, "on_each_pair's_order": {"agree": 1, "disagree": 0}, "mean_difference": -0.6, "mean_absolute_difference_as_percent_of_the_mean_size": 3.6, "mean_absolute_difference_in_changes_between_members_as_percent_of_their_mean_size": 42.4}, "LC-ωPBE-D3(BJ) against ωB97M-V": {"on_each_member's_sign": {"agree": 2, "disagree": 0}, "on_each_pair's_order": {"agree": 1, "disagree": 0}, "mean_difference": -0.15, "mean_absolute_difference_as_percent_of_the_mean_size": 2.1, "mean_absolute_difference_in_changes_between_members_as_percent_of_their_mean_size": 24.7}, "ωB97M-V in C-PCM against ωB97M-V": {"on_each_member's_sign": {"agree": 2, "disagree": 0}, "on_each_pair's_order": {"agree": 1, "disagree": 0}, "mean_difference": 0.95, "mean_absolute_difference_as_percent_of_the_mean_size": 1.9, "mean_absolute_difference_in_changes_between_members_as_percent_of_their_mean_size": 10.6}}}, {"quantity": "the path's highest free energy above the separate reactants at 25 °C, in kJ/mol", "methods_and_checks": ["Each cluster is a free molecule, whose name gives the bond that breaks after a dash, or as atoms 1 and 2 of its SMILES, and one step's rate isn't a film's etch rate. The functionals' values are def2-TZVPD single points by PySCF 2.15.1, in SMD water unless another continuum is named, on B3LYP-D4's structures, which a learned potential proposed, and with B3LYP-D4's vibrations. Any CCSD(T) is Psi4 1.11's DLPNO, with MP2's correction to the basis limit and ωB97M-V's solvation. The separate reactants are the cluster alone, and the etchant with its waters, each at 1 mol/L but for water, which is pure. Every method's barrier is along the path whose top is the lowest found by ωB97M-V, though it may start from a minimum beside that path, and every method's highest free energy is on that same path, which needn't be the lowest by the other methods. These calculations missed their check against measurements. ωB97M-V's barriers are 13 kJ/mol (17%) off on average for molecules in water, and order 49 of 53 clearly different pairs rightly, but its differences are about as far off as the measured ones are large. Against films' etch rates it's 27 kJ/mol (30%) off for Si, Ge and their compounds, and 44 (54%) too low for metals' oxides. It orders only 24 of 35 clear pairs of films rightly, and wrongly makes nitride faster than silica in dilute HF, and Ge slower than Si in H₂O₂."], "members": [{"member": "SiF₃–OSiH₃", "ωB97M-V": 54.4, "PBE0-D3(BJ)": 62.7, "r²SCAN-D4": 55.6, "LC-ωPBE-D3(BJ)": 55.3, "CCSD(T)": 70.7, "ωB97M-V in C-PCM": 54.9}, {"member": "SiF₃–OSi(OH)₃", "ωB97M-V": 45.9, "PBE0-D3(BJ)": 45.8, "r²SCAN-D4": 41.4, "LC-ωPBE-D3(BJ)": 44.7, "ωB97M-V in C-PCM": 47.3}], "agreement": {"margin": 4.0, "all methods": {"on_each_member's_sign": {"agree": 2, "disagree": 0}, "on_each_pair's_order": {"agree": 1, "disagree": 0}}, "PBE0-D3(BJ) against ωB97M-V": {"on_each_member's_sign": {"agree": 2, "disagree": 0}, "on_each_pair's_order": {"agree": 1, "disagree": 0}, "mean_difference": 4.1, "mean_absolute_difference_as_percent_of_the_mean_size": 8.4, "mean_absolute_difference_in_changes_between_members_as_percent_of_their_mean_size": 98.8}, "r²SCAN-D4 against ωB97M-V": {"on_each_member's_sign": {"agree": 2, "disagree": 0}, "on_each_pair's_order": {"agree": 1, "disagree": 0}, "mean_difference": -1.65, "mean_absolute_difference_as_percent_of_the_mean_size": 5.7, "mean_absolute_difference_in_changes_between_members_as_percent_of_their_mean_size": 67.1}, "LC-ωPBE-D3(BJ) against ωB97M-V": {"on_each_member's_sign": {"agree": 2, "disagree": 0}, "on_each_pair's_order": {"agree": 1, "disagree": 0}, "mean_difference": -0.15, "mean_absolute_difference_as_percent_of_the_mean_size": 2.1, "mean_absolute_difference_in_changes_between_members_as_percent_of_their_mean_size": 24.7}, "ωB97M-V in C-PCM against ωB97M-V": {"on_each_member's_sign": {"agree": 2, "disagree": 0}, "on_each_pair's_order": {"agree": 1, "disagree": 0}, "mean_difference": 0.95, "mean_absolute_difference_as_percent_of_the_mean_size": 1.9, "mean_absolute_difference_in_changes_between_members_as_percent_of_their_mean_size": 10.6}}}, {"quantity": "the free energy of the whole reaction with the neutral reagent, between separate molecules with no explicit water at 25 °C, in kJ/mol", "methods_and_checks": ["Each cluster is a free molecule, whose name gives the bond that breaks after a dash, or as atoms 1 and 2 of its SMILES, and one step's rate isn't a film's etch rate. The functionals' values are def2-TZVPD single points by PySCF 2.15.1, in SMD water unless another continuum is named, on B3LYP-D4's structures, which a learned potential proposed, and with B3LYP-D4's vibrations. Any CCSD(T) is Psi4 1.11's DLPNO, with MP2's correction to the basis limit and ωB97M-V's solvation. The separate reactants are the cluster alone, and the etchant with its waters, each at 1 mol/L but for water, which is pure.", "Against eight measured equilibria, ωB97M-V's net reactions are 28 kJ/mol (109%) too favourable for the four in which HF replaces a borate's OH, and 6 (47%) off on average for the rest."], "members": [{"member": "SiF₃–OSiH₃", "ωB97M-V": 25.9, "PBE0-D3(BJ)": 25.7, "r²SCAN-D4": 24.9, "LC-ωPBE-D3(BJ)": 26.6, "CCSD(T)": 26.6, "ωB97M-V in C-PCM": 27.4}, {"member": "SiF₃–OSi(OH)₃", "ωB97M-V": 23.7, "PBE0-D3(BJ)": 23.8, "r²SCAN-D4": 23.9, "LC-ωPBE-D3(BJ)": 24.0, "CCSD(T)": 24.0, "ωB97M-V in C-PCM": 25.8}], "agreement": {"margin": 4.0, "all methods": {"on_each_member's_sign": {"agree": 2, "disagree": 0}, "on_each_pair's_order": {"agree": 0, "disagree": 0, "too_close_to_tell": 1}}, "PBE0-D3(BJ) against ωB97M-V": {"on_each_member's_sign": {"agree": 2, "disagree": 0}, "on_each_pair's_order": {"agree": 0, "disagree": 0, "too_close_to_tell": 1}, "mean_difference": -0.05, "mean_absolute_difference_as_percent_of_the_mean_size": 0.6, "mean_absolute_difference_in_changes_between_members_as_percent_of_their_mean_size": null}, "r²SCAN-D4 against ωB97M-V": {"on_each_member's_sign": {"agree": 2, "disagree": 0}, "on_each_pair's_order": {"agree": 0, "disagree": 0, "too_close_to_tell": 1}, "mean_difference": -0.4, "mean_absolute_difference_as_percent_of_the_mean_size": 2.4, "mean_absolute_difference_in_changes_between_members_as_percent_of_their_mean_size": null}, "LC-ωPBE-D3(BJ) against ωB97M-V": {"on_each_member's_sign": {"agree": 2, "disagree": 0}, "on_each_pair's_order": {"agree": 0, "disagree": 0, "too_close_to_tell": 1}, "mean_difference": 0.5, "mean_absolute_difference_as_percent_of_the_mean_size": 2.0, "mean_absolute_difference_in_changes_between_members_as_percent_of_their_mean_size": null}, "CCSD(T) against ωB97M-V": {"on_each_member's_sign": {"agree": 2, "disagree": 0}, "on_each_pair's_order": {"agree": 0, "disagree": 0, "too_close_to_tell": 1}, "mean_difference": 0.5, "mean_absolute_difference_as_percent_of_the_mean_size": 2.0, "mean_absolute_difference_in_changes_between_members_as_percent_of_their_mean_size": null}, "ωB97M-V in C-PCM against ωB97M-V": {"on_each_member's_sign": {"agree": 2, "disagree": 0}, "on_each_pair's_order": {"agree": 0, "disagree": 0, "too_close_to_tell": 1}, "mean_difference": 1.8, "mean_absolute_difference_as_percent_of_the_mean_size": 7.3, "mean_absolute_difference_in_changes_between_members_as_percent_of_their_mean_size": null}}}]}